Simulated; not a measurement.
{"formula": "Li2NbCl6", "space_group": "Pnnm", "property": "relaxed structure and formation energy", "method": {"name": "r²SCAN", "program": "dft", "known_error": "On oxides and halides in our tests, it missed measured formation enthalpies by 0.07 eV per atom and volumes by 1% on average. Its competing phases and elements may have used any of our builds. Put on one zero, their energies agreed within 0.13 meV per atom in nine of ten, but about one magnetic run in fifty ended in another state."}, "notes": ["A learned potential took the relaxation's first steps, and DFT finished it. No distortion of lower symmetry was looked for, except any that an order of spins or orbitals brings, so the crystal may be unstable against one.", "The hull is built from a list of measured and predicted phases of these elements, in the same method. Most of those were relaxed by a learned potential and then loosely by DFT, which in a few left the potential's cell as it was.", "In our tests the cohesive energies of 22 transition metals missed by 0.4 eV per atom on average, and a compound carries its elements' errors in proportion.", "A label such as Cl1 counts that element's sites, in the structure's order.", "The formation energy is relative to bcc Li, bcc Nb and Cl₂ molecules.", "Its gap is called direct or indirect in the zone of the magnetic cell, which is twice as large as the crystal's primitive cell and folds its bands.", "r²SCAN can choose the wrong magnetic order, or give one to a crystal that really has none."], "caution": "Some of these results are doubtful; see the notes after them.", "structure": {"cell": {"a": 5.945, "b": 6.332, "c": 10.678}, "sites": [["Li", "4e", 0, 0, 0.1742], ["Nb", "2c", 0, 0.5, 0], ["Cl", "4g", 0.227, 0.1798, 0], ["Cl", "8h", 0.234, 0.6621, 0.159]], "relaxed_in": "r²SCAN", "before_relaxation": {"source": "a calculated one from the Alexandria database", "space_group": "Pnnm", "cell": {"a": 6.104, "b": 6.397, "c": 10.786}, "sites": [["Li", "4e", 0, 0, 0.1729], ["Nb", "2c", 0, 0.5, 0], ["Cl", "4g", 0.2225, 0.1815, 0], ["Cl", "8h", 0.228, 0.66, 0.1593]]}}, "values": {"formation_energy_eV_per_atom": -1.761, "energy_above_hull_meV_per_atom": 22, "cohesive_energy_eV_per_atom": 3.69, "band_gap_eV": 0.54, "gap_is_direct": false, "least_direct_gap_eV": 0.56, "density_g_per_cm3": 2.64, "volume_Å3_per_atom": 22.33, "magnetic_order": "antiferromagnetic", "kind_of_order_is_decided_in_this_method": true, "net_moment_μB_per_formula_unit": 0.0, "dimensions_of_bonding": 3, "is_polar": false, "nearest_neighbours_Å": {"Nb–Cl": 2.42, "Li–Cl": 2.56}, "neighbours": {"Li": "6 Cl (2 at 2.56, 2 at 2.57 and 2 at 2.59 Å) [LiCl₆ octahedron, angles 82 to 93°]", "Nb": "6 Cl (4 at 2.42 and 2 at 2.44 Å) [NbCl₆ octahedron]", "Cl1": "1 Nb at 2.44 Å and 2 Li at 2.57 Å", "Cl2": "1 Nb at 2.42 Å and 2 Li at 2.56 and 2.59 Å"}, "shortest_distances_of_other_pairs_Å": {"Li–Nb": 3.67, "Li–Li": 3.72}, "lowest_mixture_of_other_formulas": [{"formula": "NbCl4", "space_group": "C2/m", "share_of_atoms": 0.556, "formation_energy_eV_per_atom": -1.554, "structure_is_from": "the Materials Project"}, {"formula": "LiCl", "space_group": "Fm-3m", "share_of_atoms": 0.444, "formation_energy_eV_per_atom": -2.071, "structure_is_from": "the Materials Project"}], "energy_above_that_mixture_meV_per_atom": 22}, "notes_on_the_results": {"notes": ["Through its 6 Cl, Li shares edges with 1 Li and 2 Nb, and corners with 4 Li (Li–Cl–Li 128°) and 2 Nb. Through its 6 Cl, Nb shares edges with 4 Li, and corners with 4 Li.", "Another structure of this formula, one built by analogy with a form of K₂NbCl₆, in space group P4/mnc, lies 66 meV per atom above the crystal.", "Without a U, the gap in r²SCAN of a compound with moments on an open d shell can be several times too narrow."]}, "run_times": {"relaxation_and_ground_state": ["The learned potential PET-MAD, first guess at the structure, which DFT may not use (18 atoms): 12 s on 4 vCPUs (Intel Xeon).", "r²SCAN single point, 3 runs (18 atoms): from 16 s (48 k-points, light settings) to 33 s (48 k-points, spin-polarised, light settings) on 4 vCPUs (Intel Xeon), summing to 71 s.", "r²SCAN single point, 11 runs (spin-polarised): from 11 s (36 atoms, 32 k-points, light settings) to 53 s (36 atoms, 60 k-points) on 16 vCPUs, summing to 4.5 min.", "r²SCAN relaxation (18 atoms, 48 k-points, spin-polarised, 5 steps): 19 s on 16 vCPUs (Intel Xeon).", "r²SCAN single point with band energies, 2 runs (36 atoms, 60 k-points, spin-polarised): 52 s (bands at 73 k-points) and 55 s (bands at 19 k-points) on 16 vCPUs (Intel Xeon).", "Together these used 1.9 vCPU-hours."]}}